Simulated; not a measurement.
{"formula": "Tl4LaY3Te8", "space_group": "R-3m", "property": "Bader charges", "method": {"name": "r²SCAN+rVV10, with Bader's analysis of the density", "program": "our DFT code", "known_error": "In our tests on over 100 crystals, our DFT code's and VASP's mean charges of an element differed by 0.01 e in the median, and by about 0.3 e at most, in perchlorates, where our DFT code's match a calculation with all the electrons."}, "notes": ["A Bader charge is not an oxidation state: in a salt it's usually smaller, and in an alloy it also counts how the atoms share the space.", "Our own script averages the atoms' charges, and gives any maximum of the density on a bond between two like atoms of a non-metal or metalloid to those atoms.", "The values leave out spin–orbit coupling.", "The remaining notes are on the crystal's structure and ground state.", "Without spin–orbit coupling, a narrow gap in r²SCAN+rVV10 of a compound of Sb, Te, Hg or Tl can be too wide as well as too narrow.", "With spin–orbit coupling a gap in r²SCAN+rVV10 is usually too narrow, so it needn't be nearer the real one than the gap without."], "structure": {"cell": {"a": 8.939, "c": 24.228}, "sites": [["Tl", "3a", 0, 0, 0], ["Tl", "9e", 0.5, 0, 0], ["La", "3b", 0, 0, 0.5], ["Y", "9d", 0.5, 0, 0.5], ["Te", "6c", 0, 0, 0.2382], ["Te", "18h", 0.1616, 0.8384, 0.0936]], "relaxed_in": "r²SCAN+rVV10", "starting_structure": "a calculated one from the Alexandria database"}, "values": {"mean_charges_e": {"Tl": 0.5, "La": 1.71, "Y": 1.86, "Te": -1.16}, "mean_basin_volumes_Å3": {"Tl": 32.2, "La": 23.2, "Y": 16.8, "Te": 44.6}}, "ground_state": {"method": "r²SCAN+rVV10", "program": "our DFT code", "energy_above_hull_meV_per_atom": 5, "magnetic_order": "none"}, "run_times": {"this_property": ["Our DFT code, r²SCAN+rVV10 single point with Bader charges (16 atoms, 108 k-points): 26 s on 16 vCPUs (Intel Xeon)."]}}